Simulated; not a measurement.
{"formula": "Zr5Ga", "space_group": "Cmmm", "property": "surface energy and work function", "of": {"face": "(0 0 1)", "terminations": ["3 Zr, with Zr2Ga at 2.19 Å beneath it as cut", "Zr2Ga, with 3 Zr at 2.19 Å beneath it as cut"]}, "method": {"name": "r²SCAN on a slab", "program": "dft", "known_error": "In our r²SCAN tests, work functions were 0.2 eV too low on average and up to 0.7 (37 faces of 16 crystals), and five elements' mean surface energies within 21% of measurement; compounds' are untested."}, "notes": ["The surface stress is rough: in our test on one face of a metal, it went from 0.8 to 1.9 N/m with the mesh and the thickness.", "The cut breaks 27.1 Zr–Zr (3.08 to 3.23 Å) and 13.5 Zr–Ga (3.09 to 3.10 Å) bonds per nm², for the two new faces together.", "The slab's two sides differ, so its energy and stress are their means, and any pair of numbers is in the order of the terminations.", "The slab is bare and stoichiometric. A learned potential (PET-OMat) chose its cut and starting positions, from which r²SCAN relaxed it, with its middle held. A reconstruction may have been missed, and no other thickness was tried."], "structure": {"cell": {"a": 4.389, "b": 13.462, "c": 4.371}, "sites": [["Zr", "2a", 0, 0, 0], ["Zr", "4i", 0, 0.3379, 0], ["Zr", "4j", 0, 0.1613, 0.5], ["Ga", "2c", 0.5, 0, 0.5]], "relaxed_in": "r²SCAN", "starting_structure": "a calculated one from the Alexandria database", "slab": {"atoms": 24, "thickness_A": 17.5, "surface_cell": {"a": 4.39, "b": 7.08, "gamma": 71.9}}}, "values": {"mean_surface_energy_J_per_m2": 1.63, "work_function_eV": [3.96, 3.5], "mean_tensile_surface_stress_averaged_over_directions_N_per_m": 2.5, "outer_atoms_move_out_from_slab_middle_A": [{"Zr": -0.06}, {"Zr": 0.02, "Ga": -0.15}]}, "ground_state": {"method": "r²SCAN", "program": "dft", "energy_above_hull_meV_per_atom": 70, "magnetic_order": "none"}, "run_times": {"this_property": ["The learned potential PET-OMat, first guess at the structure, which DFT may not use (6 atoms): 7 s on 4 vCPUs (AMD EPYC).", "The learned potential PET-OMat, screening and relaxations of candidate slabs, 3 runs (at most 112 atoms): from 28 s (1 face) to 3.3 min (13 faces) on 16 vCPUs, summing to 4.3 min.", "r²SCAN relaxation in a fixed cell, 5 runs (cell with vacuum): from 12 s (12 atoms, 81 k-points, 4 steps) to 4.2 min (48 atoms, 27 k-points, 6 steps) on 16 vCPUs, summing to 7.9 min.", "r²SCAN single point, 9 runs: from 8 s (6 atoms, 1,560 k-points) to 3.2 min (48 atoms, 52 k-points, cell with vacuum) on 16 vCPUs, summing to 8.2 min.", "Together these used 5.5 vCPU-hours.", "These runs were for 5 cuts of its faces together."]}}